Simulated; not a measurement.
{"formula": "Ni0.333Ca0.667Nb2O6", "space_group": "Pbcn", "property": "random alloy", "of": {"alloy": "Ni1-xCaxNb2O6", "x": 0.667}, "method": {"name": "r²SCAN+U (U = 2.4 eV on Ni) on a special quasirandom cell of 108 atoms, at 0 K and without the entropy of mixing; the gap is HSE06's without spin–orbit coupling, from that cell's highest filled level to its lowest empty one", "program": "The DFT code, and icet 4.0 for the arrangement", "known_error": "In our tests on 44 magnetic insulators of 3d metals, HSE06 missed the measured gap, mostly an edge of absorption, by 0.7 eV on average, and was usually too wide."}, "notes": ["The gap is that of one small arrangement, whose outermost levels may lie on a few atoms, so it can differ in a larger cell.", "In our tests two codes' mixing energies differed by up to 1.3 meV per atom, which here would be 0.05 eV in the interaction parameter.", "r²SCAN+U can choose the wrong magnetic order for an end member, or give one to a crystal that really has none.", "The cell holds only 4 Ni atoms, so it is a rough stand-in for a random alloy.", "The distances are means over each shared site's 6 nearest atoms.", "The formation energy is relative to fcc Ca, Ni's fitted energy, bcc Nb and O₂'s fitted energy."], "values": {"band_gap_eV": 4.7, "mixing_energy_meV_per_atom": 14.4, "interaction_parameter_eV_per_shared_site": 0.581, "formation_energy_eV_per_atom": -3.02, "net_spin_moment_μB_per_atom": 0.07, "mean_sizes_of_spin_moments_in_atomic_spheres_μB": {"Ni": 1.72}, "density_g_per_cm3": 4.97, "volume_Å3_per_atom": 12.19, "volume_above_vegards_law_percent": 0.7, "mean_nearest_neighbour_distances_Å": {"Ni–O": 2.12, "Ca–O": 2.33}}, "structure": {"cell": {"a": 14.724, "b": 5.79, "c": 5.146}, "sites": [[{"Ni": 0.333, "Ca": 0.667}, "4c", 0, 0.1917, 0.25], ["Nb", "8d", 0.1635, 0.3165, 0.7784], ["O", "8d", 0.0844, 0.1095, 0.9043], ["O", "8d", 0.1002, 0.4139, 0.4725], ["O", "8d", 0.2438, 0.3667, 0.1061]], "relaxed_in": "r²SCAN+U", "starting_structure": "one between the relaxed NiNb2O6 and CaNb2O6, both begun in the structure of NiNb2O6, which is a measured one from the Crystallography Open Database"}, "ground_state": {"method": "r²SCAN+U", "program": "dft", "energy_above_hull_meV_per_atom": 14}, "notes_on_the_results": {"notes": ["CaNb2O6 keeps this space group, but differs much from NiNb2O6 in its atoms' places or its cell's shape, and the mixing energy and Vegard's law are taken from that form.", "The cell's spins were started in the ferromagnetic order that was found for NiNb2O6. No other start was tried, so a lower state may exist, and a real alloy's spins may be disordered. The mixing energy is taken from each end member's own lowest state, which for CaNb2O6 has no moments.", "The structure is the supercell's average, in NiNb2O6's symmetry, and the atoms lie up to 0.24 Å from its sites. A learned potential took the relaxation's first steps, and DFT finished it."]}, "run_times": {"this_property": ["The learned potential PET-OMat, first guess at the structure, which DFT may not use (36 atoms): 10 s on 4 vCPUs (AMD EPYC).", "r²SCAN+U single point, 5 runs (36 atoms, 24 k-points): from 15 s (light settings) to 40 s (spin-polarised, light settings) on 4 vCPUs (AMD EPYC), summing to 2.5 min.", "r²SCAN+U single point, 14 runs (spin-polarised): from 11 s (36 atoms, 24 k-points, light settings) to 77 s (36 atoms, 100 k-points) on 16 vCPUs, summing to 7.5 min.", "r²SCAN+U relaxation (36 atoms, 24 k-points, spin-polarised, 6 steps): 28 s on 16 vCPUs (Intel Xeon).", "r²SCAN+U single point with band energies (36 atoms, 100 k-points, bands at 49 k-points, spin-polarised): 2.1 min on 16 vCPUs (AMD EPYC).", "r²SCAN+U single point with band energies (36 atoms, 100 k-points, bands at 18 k-points, spin-polarised): 4 s on one H100 GPU.", "The learned potential PET-MAD, first guess at the structure, which DFT may not use (36 atoms): 15 s on 4 vCPUs (AMD EPYC).", "r²SCAN single point, 3 runs (36 atoms): from 12 s (24 k-points, spin-polarised) to 16 s (100 k-points) on 16 vCPUs (AMD EPYC), summing to 44 s.", "r²SCAN relaxation, 2 runs (36 atoms): 14 s (24 k-points, 6 steps) and 16 s (12 k-points, 8 steps) on 16 vCPUs (AMD EPYC).", "r²SCAN single point with band energies, 2 runs (36 atoms, 100 k-points): 17 s (bands at 11 k-points) and 28 s (bands at 48 k-points) on 16 vCPUs (AMD EPYC).", "The learned potential PET-OMat, relaxations of the shaken end members, with the choice of their supercell (108 atoms): 65 s on 4 vCPUs (AMD EPYC).", "icet and the learned potential PET-OMat, search for a special quasirandom structure, and its relaxation to start DFT from (108 atoms): 65 s on 4 vCPUs (AMD EPYC).", "r²SCAN+U relaxation (108 atoms, 8 k-points, spin-polarised, 6 steps): 2.9 min on 16 vCPUs (AMD EPYC).", "r²SCAN+U single point (108 atoms, 36 k-points, spin-polarised): 5.7 min on 16 vCPUs (AMD EPYC).", "r²SCAN+U single point with band energies, 3 runs (108 atoms, 36 k-points, spin-polarised): from 9.3 min (bands at 30 k-points) to 16 min (bands at 76 k-points) on 16 vCPUs (AMD EPYC), summing to 40 min.", "HSE06 single point with band energies (108 atoms, 4 k-points, bands at 3 k-points, spin-polarised): 7.7 min on 32 vCPUs (AMD EPYC).", "Together these used 21 vCPU-hours and 4 s of an H100.", "Its runs, timed or not, include those on its pure end members."]}}